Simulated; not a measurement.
{"formula": "Fe2Co", "space_group": "I4/mmm", "property": "Bader charges", "method": {"name": "r²SCAN, with Bader's analysis of the density", "program": "our DFT code", "known_error": "In our tests on over 100 crystals, our DFT code's and VASP's mean charges of an element differed by 0.01 e in the median, and by about 0.3 e at most, in perchlorates, where our DFT code's match a calculation with all the electrons."}, "notes": ["A Bader charge is not an oxidation state: in a salt it's usually smaller, and in an alloy it also counts how the atoms share the space.", "Our own script averages the atoms' charges, and gives any maximum of the density on a bond between two like atoms of a non-metal or metalloid to those atoms.", "Electrons between the atoms, as in an electride, count as an atom's unless the density has a maximum there.", "The remaining notes are on the crystal's structure and ground state.", "r²SCAN can give a metal moments that are too large, or that the real one lacks, and can choose the wrong order."], "structure": {"cell": {"a": 2.833, "c": 8.612}, "sites": [["Fe", "4e", 0, 0, 0.3367], ["Co", "2a", 0, 0, 0]], "relaxed_in": "r²SCAN", "starting_structure": "a calculated one from the Alexandria database"}, "values": {"mean_charges_e": {"Fe": 0.13, "Co": -0.25}, "mean_basin_volumes_Å3": {"Fe": 11.3, "Co": 11.9}}, "ground_state": {"method": "r²SCAN", "program": "our DFT code", "energy_above_hull_meV_per_atom": 0, "magnetic_order": "ferromagnetic"}, "run_times": {"this_property": ["Our DFT code, r²SCAN single point with Bader charges (3 atoms, 6,561 k-points, spin-polarised): 52 s on 4 vCPUs (AMD EPYC)."]}}